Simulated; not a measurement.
{"formula": "TiO2", "space_group": "Pbca", "property": "surface energy and band edges", "of": {"face": "(0 0 1)", "termination": "O, with O at 0.21 Å and Ti at 0.30 Å beneath it as cut"}, "method": {"name": "r²SCAN on a slab, with HSE06 for the band edges that are marked so", "program": "dft", "known_error": "In our tests on ten faces, ionisation energies were on average 0.4 eV off in HSE06 and 0.8 in r²SCAN, and up to 1.1 and 1.7 too low (MgO), and seven faces' affinities 0.3 and 0.4 eV off on average, and up to 0.9 and 1.2; the surface energy is untested."}, "notes": ["The cut breaks 17.0 Ti–O (2.00 to 2.06 Å) bonds per nm², for the two new faces together.", "The slab is bare and stoichiometric. A learned potential (PET-OMat) chose its cut and starting positions, from which r²SCAN relaxed it, with its middle held. A reconstruction may have been missed.", "The remaining notes are on the crystal's structure and ground state.", "The gap in r²SCAN is typically 20 to 30% too narrow, by our tests."], "values": {"surface_energy_J_per_m2": 1.09, "ionisation_energy_eV": 7.58, "electron_affinity_eV": 4.84, "ionisation_energy_hse06_eV": 8.32, "electron_affinity_hse06_eV": 4.45, "gap_at_face_eV": 2.74, "tensile_surface_stress_averaged_over_directions_N_per_m": -0.8, "outer_atoms_move_out_from_slab_middle_A": {"O": 0.15}}, "measured": ["Measured on TiO2 (phase not stated): electron affinity 4 eV.", "Measured on TiO2 (phase not stated): electron affinity 4.1 eV.", "Measured on TiO2 (P42/mnm): ionisation energy 7.57 eV (single crystal, (001) face, UPS work function plus XPS valence-band edge).", "Measured on TiO2 (brookite, Pbca): mean surface energy 1 J/m² (calorimetry)."], "structure": {"cell": {"a": 5.136, "b": 9.188, "c": 5.453}, "sites": [["Ti", "8c", 0.1382, 0.129, 0.0945], ["O", "8c", 0.0354, 0.7303, 0.11], ["O", "8c", 0.1829, 0.5102, 0.3509]], "relaxed_in": "r²SCAN", "starting_structure": "a measured one from the Crystallography Open Database", "slab": {"atoms": 72, "thickness_A": 16.4, "surface_cell": {"a": 5.14, "b": 9.19, "gamma": 90.0}}}, "ground_state": {"method": "r²SCAN", "program": "dft", "energy_above_hull_meV_per_atom": 0, "magnetic_order": "none"}, "run_times": {"this_property": ["The learned potential PET-OMat, first guess at the structure, which DFT may not use (24 atoms): 9 s on 4 vCPUs (AMD EPYC).", "The learned potential PET-OMat, screening and relaxations of candidate slabs, 4 runs: from 86 s (at most 128 atoms, 1 face) to 5.1 min (at most 128 atoms, 13 faces) on 16 vCPUs (Intel Xeon), summing to 11 min.", "r²SCAN relaxation in a fixed cell, 8 runs (cell with vacuum): from 1.9 min (72 atoms, 12 k-points, 5 steps) to 29 min (120 atoms, 8 k-points, 9 steps) on 16 vCPUs, summing to 50 min.", "r²SCAN single point, 6 runs (cell with vacuum): from 26 s (48 atoms, 16 k-points) to 97 s (72 atoms, 8 k-points) on 16 vCPUs, summing to 5.4 min.", "r²SCAN single point, 9 runs: from 16 s (24 atoms, 48 k-points) to 1.9 min (48 atoms, 16 k-points, cell with vacuum) on 4 vCPUs (Intel Xeon), summing to 8.8 min.", "r²SCAN single point with band energies, 4 runs (cell with vacuum): from 1.8 min (72 atoms, 12 k-points, bands at 18 k-points) to 7.7 min (120 atoms, 8 k-points, bands at 18 k-points) on 16 vCPUs, summing to 17 min.", "r²SCAN single point with band energies, 2 runs (24 atoms, bands at 1 k-point): 15 s (32 k-points) and 16 s (54 k-points) on 4 vCPUs (Intel Xeon).", "HSE06 single point with band energies (24 atoms, 54 k-points, bands at 1 k-point): 1.7 min on 16 vCPUs (AMD EPYC).", "HSE06 single point, 4 runs (cell with vacuum): from 4.3 min (48 atoms, 9 k-points) to 23 min (72 atoms, 3 k-points) on 16 vCPUs (AMD EPYC), summing to 41 min.", "Together these used 34 vCPU-hours.", "These runs were for 4 cuts of its faces together."]}}